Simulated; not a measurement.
{"formula": "C16H30CrO4P2", "space_group": "P-1", "property": "effective masses", "method": {"name": "r²SCAN+rVV10 without spin–orbit coupling or phonons, as the bare bands' conductivity masses, averaged over each edge's carriers at 300 K", "program": "The DFT code and BoltzTraP2 26.3.1"}, "notes": ["A carrier's mass is the harmonic mean over directions.", "The distance to the next band is the least at one k-point, among the states within 0.1 eV of the edge.", "A density-of-states mass gives the effective density of states at 300 K, and can lie under the conductivity mass where a band isn't parabolic.", "Values are capped at 50 mₑ. A heavier mass is only rough, and the interpolation's noise can make it far too light.", "Coordinates of k are in the reciprocal axes of the conventional cell.", "The remaining notes are on the crystal's structure and ground state.", "In a crystal of molecules, the gap in r²SCAN+rVV10 was typically 35 to 45% narrower than by G₀W₀ in our tests."], "structure": {"cell": {"a": 7.323, "b": 7.515, "c": 9.07, "alpha": 108.55, "beta": 96.24, "gamma": 91.55}, "sites": [["Cr", "1a", 0, 0, 0], ["H", "2i", 0.0139, 0.2243, 0.4014], ["H", "2i", 0.0844, 0.7525, 0.2812], ["H", "2i", 0.1063, 0.404, 0.3436], ["H", "2i", 0.122, 0.9456, 0.4568], ["H", "2i", 0.2174, 0.4611, 0.6245], ["H", "2i", 0.2619, 0.7549, 0.4307], ["H", "2i", 0.3032, 0.237, 0.583], ["H", "2i", 0.3024, 0.39, 0.0479], ["H", "2i", 0.3502, 0.5167, 0.2488], ["H", "2i", 0.3859, 0.8342, 0.2049], ["H", "2i", 0.4069, 0.4077, 0.5175], ["H", "2i", 0.4412, 0.0106, 0.3861], ["H", "2i", 0.4948, 0.1304, 0.0913], ["H", "2i", 0.4697, 0.527, 0.869], ["H", "2i", 0.4648, 0.7445, 0.7082], ["C", "2i", 0.081, 0.7576, 0.9533], ["C", "2i", 0.1436, 0.2851, 0.3832], ["C", "2i", 0.1548, 0.0492, 0.8663], ["C", "2i", 0.1901, 0.8423, 0.3699], ["C", "2i", 0.2752, 0.3506, 0.5348], ["C", "2i", 0.3259, 0.9377, 0.2984], ["C", "2i", 0.4022, 0.4125, 0.1514], ["C", "2i", 0.4353, 0.2306, 0.1872], ["P", "2i", 0.2251, 0.1106, 0.2138], ["O", "2i", 0.1311, 0.6067, 0.9212], ["O", "2i", 0.251, 0.0768, 0.7815]], "relaxed_in": "r²SCAN+rVV10", "starting_structure": "a measured one from the Crystallography Open Database"}, "values": {"electron_mass_mₑ": 14, "electron_masses_by_direction_mₑ": {"at 10° from a": 6.7, "at 8° from b": 20, "at 5° from the normal to the ab plane": "over 50"}, "electron_density_of_states_mass_mₑ": 8.5, "effective_density_of_conduction_states_at_300_K_per_cm3": 6.3e+20, "conduction_bottom_at": "zone-boundary point k = (0, 0, 0.5)", "distance_to_the_next_conduction_band_eV": 0.03, "hole_mass_mₑ": "over 50", "hole_masses_by_direction_mₑ": {"at 19° from the normal to the ab plane": 27, "at 12° from [1−10]": "over 50", "at 18° from [110]": "over 50"}, "hole_density_of_states_mass_mₑ": 19, "effective_density_of_valence_states_at_300_K_per_cm3": 2.1e+21, "valence_top_at": "zone-boundary point k = (0, 0, 0.5)", "distance_to_the_next_valence_band_eV": 0.0}, "ground_state": {"method": "r²SCAN+rVV10", "program": "dft", "energy_above_hull_meV_per_atom": 162, "magnetic_order": "none"}, "notes_on_the_results": {"notes": ["Electrons, whose edge lies at the zone-boundary point k = (0, 0, 0.5): 6.71 mₑ at 10° from a, 19.7 at 8° from b and 73 at 5° from the normal to the ab plane, with a harmonic mean of 14.1. Their density-of-states mass, with all bands and valleys, is 8.53 mₑ. At the edge's own wavevector, the next band lies 0.15 eV higher. Among the states within 0.1 eV of the edge, that vertical distance falls to about 0.03 eV.", "Holes, whose edge lies at the zone-boundary point k = (0, 0, 0.5): 27.3 mₑ at 19° from the normal to the ab plane, 73 at 12° from [1−10] and 130 at 18° from [110], with a harmonic mean of 52. Their density-of-states mass, with all bands and valleys, is 19.4 mₑ. At the edge's own wavevector, the next band lies 0.07 eV lower. Among the states within 0.1 eV of the edge, that vertical distance falls to zero.", "The remaining notes are on the crystal's structure and ground state.", "Its volume ends 6% smaller than in the measured structure from which it began. The calculation leaves out thermal and zero-point expansion."], "on_the_method": {"known_error": "We have no test on crystals of molecules or on bands as narrow as its electrons' and holes', whose masses depend strongly on the functional, and whose real carriers often hop as small polarons."}}, "run_times": {"this_property": ["r²SCAN+rVV10 single point with band energies, 4 runs (53 atoms, 24 k-points): from 17 s (bands at 155 k-points) to 39 s (bands at 320 k-points) on 16 vCPUs (AMD EPYC), summing to 1.9 min.", "BoltzTraP2, band interpolation and Boltzmann transport (53 atoms, 6 bands, 184 irreducible k-points): 3 s on 4 vCPUs (AMD EPYC).", "Together these used 30 vCPU-minutes."]}}